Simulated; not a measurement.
{"formula": "Nb2Pd8As", "space_group": "Immm", "property": "plasma frequency and Fermi velocity", "method": {"name": "r²SCAN", "program": "The DFT code and BoltzTraP2 26.3.1", "known_error": "In our tests on 28 metals, its plasma frequencies missed the measured ones by 13% in the median and were mostly too high, most of all in the magnets Fe and FeSn, at 1.7 and 2.6 times the measured."}, "notes": ["BoltzTraP2 interpolated the bands from 503 irreducible k-points. The sums over the Fermi surface are at 300 K, without spin–orbit coupling. The plasma frequency is Drude's, unscreened. All electrons are taken to have one mean free path λ, which isn't calculated. Correlations that make electrons heavier are left out."], "structure": {"cell": {"a": 4.578, "b": 5.622, "c": 13.518}, "sites": [["Nb", "4i", 0, 0, 0.1907], ["Pd", "4g", 0, 0.2477, 0], ["Pd", "4j", 0.5, 0, 0.3096], ["Pd", "8l", 0, 0.2616, 0.3636], ["As", "2c", 0.5, 0.5, 0]], "relaxed_in": "r²SCAN", "starting_structure": "a calculated one from the Alexandria database"}, "values": {"plasma_frequency_eV": 3.03, "rms_fermi_velocity_1e5_m_per_s": 3.41, "resistivity_times_mean_free_path_1e-16_ohm_m2": 19.3, "lowest_plasma_frequency_eV": 1.86, "highest_plasma_frequency_eV": 4.01, "resistivity_times_mean_free_path_along_best_axis_1e-16_ohm_m2": 11.3, "resistivity_times_mean_free_path_along_worst_axis_1e-16_ohm_m2": 48.6}, "ground_state": {"method": "r²SCAN", "program": "dft", "energy_above_hull_meV_per_atom": 87, "magnetic_order": "none"}, "notes_on_the_results": {"notes": ["The plasma frequency is 4.01 eV along b, 2.83 along a and 1.86 along c, with a root mean square of 3.03. On their own k-mesh, these sums have 0.48 states per eV and atom at the Fermi level.", "The resistivity times λ is 11.3 × 10⁻¹⁶ Ω m² along b, 21.3 along a and 48.6 along c, with a harmonic mean of 19.3."]}, "run_times": {"this_property": ["r²SCAN single point with band energies, 5 runs (11 atoms, 240 k-points): from 13 s (bands at 79 k-points) to 40 s (bands at 320 k-points) on 16 vCPUs (Intel Xeon), summing to 2.2 min.", "BoltzTraP2, band interpolation and Boltzmann transport, 3 runs (11 atoms, 6 bands): from 2 s (79 irreducible k-points) to 3 s (503 irreducible k-points) on 4 vCPUs (AMD EPYC), summing to 8 s.", "Together these used 36 vCPU-minutes."]}}